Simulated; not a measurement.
{"formula": "LaCu2Si", "space_group": "P6_3/mmc", "property": "electric field gradients and quadrupole couplings", "method": {"name": "r²SCAN", "program": "dft", "known_error": "In our tests on 74 crystals, none a known magnet or with a U, 83 quadrupole couplings lay typically 10% from the measured ones, but small ones can be far off, and in four salts with nearly degenerate d orbitals Fe's Mössbauer splittings were mostly 1.6 to 3 times too large."}, "notes": ["The gradients are for atoms at rest. Vzz is the tensor's principal value of largest size. A coupling is the size of eQVzz/h, for the isotope's tabulated quadrupole moment Q (Stone, IAEA, INDC(NDS)-0833, 2021).", "The gradients are those of the magnetic state, whose order, uneven filling of the orbitals or slight distortion can give a site a gradient or an asymmetry that the structure's symmetry forbids. Where it makes a site's atoms differ, the largest is given. An NQR line leaves out the hyperfine field of that order, which would split it."], "caution": "Some of these results are doubtful; see the notes after them.", "structure": {"cell": {"a": 4.12, "c": 10.125}, "sites": [["La", "2c", "1/3", "2/3", 0.25], ["Cu", "4f", "1/3", "2/3", 0.5484], ["Si", "2a", 0, 0, 0]], "relaxed_in": "r²SCAN", "starting_structure": "a calculated one from the Alexandria database"}, "values": {"sites": {"La": {"Vzz_1e21_V_per_m2": -5.88, "asymmetry": 0.0, "isotope": "139La", "quadrupole_coupling_size_MHz": 29.3, "highest_NQR_line_MHz": 6.28}, "Cu": {"Vzz_1e21_V_per_m2": 4.38, "asymmetry": 0.0, "Vzz_axis": "along c", "isotope": "63Cu", "quadrupole_coupling_size_MHz": 23.3, "highest_NQR_line_MHz": 11.7}, "Si": {"Vzz_1e21_V_per_m2": null}}}, "ground_state": {"method": "r²SCAN", "program": "dft", "energy_above_hull_meV_per_atom": 83, "magnetic_order": "ferromagnetic", "kind_of_order_is_decided_in_this_method": false}, "notes_on_the_results": {"notes": ["In 10²¹ V/m², Vzz comes out as −0.06 (asymmetry 0.00) at Si. That isn't given as a value, since it changes much with the k-points.", "By Löwdin's projections, Cu's d orbitals hold 9.71 electrons, and dxy + dx²−y² − (dxz + dyz)/2 − dz² is −0.04, with z along the axis of Vzz. These counts move charge from anions to cations, so they compare only between sites with like neighbours, and to about 0.03 electron. A positive imbalance makes Vzz more positive, but uneven p orbitals, which aren't counted, often outweigh it.", "At La, a coarser mesh of k-points may change the gradient by up to a quarter, or by 0.04 × 10²¹ V/m² where it is small.", "The remaining notes are on the crystal's structure and ground state.", "DFT often gives a metal weak moments that the real one lacks, so this one's may not be real."]}, "run_times": {"this_property": ["r²SCAN single point with electric field gradients, 2 runs (8 atoms, spin-polarised): 46 s (1,792 k-points) and 89 s (3,200 k-points) on 16 vCPUs (Intel Xeon).", "r²SCAN single point (8 atoms, 720 k-points, spin-polarised): 99 s on 4 vCPUs (Intel Xeon).", "Together these used 43 vCPU-minutes."]}}